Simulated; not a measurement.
{"formula": "Ag6Se2S", "space_group": "C2/c", "property": "elastic stiffness", "method": {"name": "r²SCAN, from the stresses under strains of about 1% with the atoms relaxed, at 0 K", "program": "dft", "known_error": "In our tests of r²SCAN on semiconductors and insulators without moments, the bulk modulus was typically 6% from the measured one (167 crystals), and the shear modulus 4%, mostly too high (57)."}, "notes": ["The constants are the independent ones, in Voigt's notation, with x along a and y in the plane of a and b.", "The remaining notes are on the crystal's structure and ground state.", "r²SCAN puts Cu's and Ag's filled d levels too high, so such a compound's gap is typically 0.6 to 1.1 eV too narrow, and can close."], "structure": {"cell": {"a": 10.686, "b": 13.658, "c": 6.041, "beta": 101.99}, "sites": [["Ag", "8f", 0.1245, 0.0069, 0.4009], ["Ag", "8f", 0.1502, 0.3715, 0.5682], ["Ag", "8f", 0.1591, 0.3675, 0.0597], ["Se", "8f", 0.148, 0.1527, 0.1316], ["S", "4e", 0, 0.4352, 0.25]], "relaxed_in": "r²SCAN", "starting_structure": "a calculated one from the Alexandria database"}, "values": {"bulk_modulus_GPa": null, "shear_modulus_GPa": null, "young_modulus_GPa": null, "poisson_ratio": null, "elastically_stable": false, "elastic_constants_GPa": {"C11": 45.8, "C12": 15.1, "C13": 22.7, "C22": 31.0, "C23": 20.0, "C33": 40.2, "C44": -2.0, "C55": 11.5, "C66": -0.6, "C15": -8.8, "C25": -3.0, "C35": -6.5, "C46": -1.6}, "density_g_per_cm3": 6.45}, "ground_state": {"method": "r²SCAN", "program": "dft", "energy_above_hull_meV_per_atom": 50, "magnetic_order": "none"}, "notes_on_the_results": {"notes": ["The crystal is mechanically unstable, and has no moduli: a strain in the proportions ε₄ = 1, ε₆ = 0.7 lowers its energy."]}, "run_times": {"this_property": ["r²SCAN relaxation in a fixed cell for the elastic constants, 9 runs (18 atoms, 144 k-points): from 25 s (3 steps) to 5.1 min (8 steps) on 16 vCPUs, summing to 23 min.", "r²SCAN single point for the elastic constants (18 atoms, 144 k-points): 22 s on 16 vCPUs (Intel Xeon).", "Together these used 6.3 vCPU-hours."]}}